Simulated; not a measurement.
{"formula": "TiRhCu", "space_group": "C2/c", "property": "optical response and colour of a metal", "method": {"name": "r²SCAN", "program": "dft", "known_error": "In our tests on 21 metals, its reflectance near 633 nm missed the measured one by 4 percentage points in the median, but by 19 to 28 in copper, TiN and AuAl₂, and in an earlier test by 38 in VN."}, "notes": ["The spectrum is that of independent particles, without local fields or spin–orbit coupling. The free electrons' damping isn't calculated, but taken as 0.1 eV. The transitions between bands are smeared by 0.1 eV, and their lifetimes, which would smooth peaks and dips, are left out.", "A reflectance is a flat surface's at normal incidence, and the colour is that of its mirror reflection in daylight. They and ε are means over polarisations. The film is free-standing and has that mean ε, and the sunlight is AM1.5G. The sphere is far smaller than the wavelength, and a value for a range is a mean over photon energy. The dip is the lowest clear local minimum from 390 to 750 nm, and its place is only rough.", "r²SCAN puts the filled d bands of Cu too high, so any transitions from them begin too low, in a true metal by some tenths of an eV.", "The lowest plasmon is taken as the first energy at which ε₁ rises through zero with an ε₂ under 2, or under 5 if that zero is sharp. The strongest peak of energy loss can lie far higher. Over 8 eV ε₁ often grazes zero, so the plasmon can be many eV wide, and another zero could have counted. Its energy hasn't been tested against measurement."], "structure": {"cell": {"a": 4.725, "b": 7.876, "c": 4.786, "beta": 111.24}, "sites": [["Ti", "4e", 0, 0.117, 0.25], ["Rh", "4e", 0, 0.7855, 0.25], ["Cu", "4e", 0, 0.4489, 0.25]], "relaxed_in": "r²SCAN", "starting_structure": "a calculated one from the Alexandria database"}, "values": {"unscreened_plasma_energy_of_free_electrons_eV": 3.18, "least_unscreened_plasma_energy_over_polarisations_eV": 2.75, "polarisation_of_plasmon_and_onset": "in the direction in which the crystal conducts best", "lowest_plasmon_eV": 12.28, "interband_onset_eV": null, "reflectance_percent": {"450 nm": 56, "550 nm": 55, "633 nm": 56, "650 nm": 55}, "permittivity_at_633_nm": {"ε1": 13, "ε2": 29}, "dip_in_reflectance": {"wavelength_nm": 390, "reflectance_percent": 53}, "interband_ε2": {"0.5 eV": 31, "0.75 eV": 35, "1 eV": 32, "1.25 eV": 24, "1.5 eV": 24, "2 eV": 29, "3 eV": 22, "5 eV": 11}, "colour_CIELAB": {"L*": 79, "a*": 0, "b*": -1, "C*": 1}, "sunlight_absorbed_by_an_opaque_piece_percent": 45, "daylight_through_a_10_nm_film_percent": 15, "width_of_hyperbolic_range_eV": 0.0, "absorption_of_a_small_sphere_in_water_um2_per_um3": {"400 to 700 nm": 9.1, "700 to 1350 nm": 3.6}, "mean_interband_ε2_from_800_to_2500_nm": 29}, "ground_state": {"method": "r²SCAN", "program": "dft", "energy_above_hull_meV_per_atom": 44, "magnetic_order": "none"}, "notes_on_the_results": {"notes": ["The free electrons' plasma energy is 3.18 eV (3.5 perpendicular to the ab plane, 3.2 along a and 2.8 along b). The plasmon is given for light polarised in the direction in which the crystal conducts best. That polarisation's ε₁ first rises through zero at 0.54 eV, but with an ε₂ of 39 that is too damped to count as a plasmon. The lowest zero that is sharp, or has little loss, is the plasmon at 12.28 eV.", "Up to 8 eV, the mean ε₂ of the transitions between bands has local peaks of 35 at 0.8 eV and 29 at 2.0 eV. For light polarised in the direction in which the crystal conducts best, the ε₂ of the transitions between bands is already over 1 at 0.3 eV, the lowest energy that is looked at, so no onset is given. A clear window, in which it stays under 1 just above the plasmon, is looked for only where the plasmon lies under 5 eV.", "The absorption of a small sphere of it in water has no strong, clear peak between 0.5 and 5 eV, but rises to 48 μm² per μm³ by 5 eV. The sphere's plasmon needs ε₁ near −3.5 and a small ε₂.", "From 3.02 eV to 3.70 eV, ε₁ is negative for one polarisation and positive for another, and that is the widest of several such stretches. But to count as hyperbolic it has to be larger in size than ε₂ in both, and no such range is 0.05 eV wide. Within that stretch it comes nearest at 3.58 eV, where ε is −2.1 + 22i along b and 2.2 + 23i at 27° from a."]}, "run_times": {"this_property": ["r²SCAN single point with independent-particle optics (6 atoms, 810 k-points, 405-point k-mesh for the optics, 96 bands, k·p interpolation between the k-points): 1.9 min on 4 vCPUs (AMD EPYC)."]}}